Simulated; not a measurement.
{"film": "amorphous In₂O₃", "defect": "one F in place of an O", "series": "F atoms in place of O in amorphous In₂O₃, from site to site", "method": "Plane-wave PAW DFT in our DFT code, at the one k-point (¼, ¼, ¼) and at the film's own fixed lattice. r²SCAN found the structures, with the middle of a smooth cutoff at 330 eV in the searches and then at 540 eV. HSE06, DD-PBE0 and HISS are single points at those structures, at 510 eV. DD-PBE0 has 1/ε∞ = 0.243 of exact exchange, by the film's calculated ε∞, and HISS is a double range-separated hybrid. An even number of electrons was relaxed without spin, and then tested for a lower magnetic state in r²SCAN, but not in the hybrids. \"HSE06, relaxed\" is no single point, but has each structure converged again in HSE06. At each charge DFT relaxed starting structures about the site. Where a first round of those gave a form of the wanted sort, with an even number of electrons, a learned potential proposed more. The lowest form of that sort was taken, which needn't be the lowest in the cell. Where hops were searched, it then settled, step by step, into any lower minimum that it reaches with its charge kept, either over less than 0.2 eV or, if that minimum is no hop away, by a way no higher than its lowest hop. The film wasn't annealed about it. At +1 it's the ion F⁻ at the chosen O's site, or within 2.5 Å of it. At −1, r²SCAN searched for a form that traps two further electrons on metals, of which one lies within 4.2 Å of that site or of the ion. Where there is none, or the level (+1/−1) lies over the conduction edge, it's a shallow donor as far as this search shows, and any such trap is at most metastable. Its starts had the ion at or beside its site, so that form and level are for an ion that has had no time to diffuse away. Parting into a neutral vacancy and a distant ion is often lower, and is estimated apart, where both were calculated. That adds the vacancy's formation energy to that of the added ion that is its cell's lowest in r²SCAN, with no interaction or barrier. Charge 0 wasn't searched, since all three traps of one electron that we tested gave it to the band in a larger cell. A formation energy has the Fermi level at the same method's conduction edge, counts F from ½F₂ and O from ½O₂ at rest, and has Kumagai and Oba's correction for a charge's images. A level (q/q′) is the Fermi level at which those charges' lowest forms tie. Unless they say otherwise, levels are counted from the same method's conduction edge in the perfect cell, with its atoms at rest, so a positive one is in the band. The valence edge is that cell's highest filled level, and a level under it means that the holes would rather be in the band. Two charges' forms may lie at different places, and what is calculated from both then includes the energy of that move. The edges are from a 2×2×2 mesh through Γ. Electrons that spread over more than a quarter of the atoms are the band's, and give no value. Atoms' charges and spins, lengths and harmonic wavenumbers are r²SCAN's, the last with all but the defect's own atoms held. A free energy adds the ideal gases, those atoms' modes and an O₂'s spin states, less the chosen O's three modes for each O of the film that those atoms include or replace, and no other change in the film's vibrations or edges. To see whether the glass itself had relaxed, each of r²SCAN's forms was undone and relaxed, which can miss a gain. A form one hop away wasn't, and may include one. It's the end of a hop that was recorded, and others may end lower. In, Ga and Zn count as bonded to O, F or N within 2.65, 2.35 and 2.5 Å, and to Cl within 0.35 more. Two anions are bonded within 2.1 Å, or 2.3 with Cl. A metal's count of O leaves out an added O₂. Its bond to O is broken or made if it passes that length by 0.15 Å on both sides. Coordinates are in Å from the middle of the defect's anions, or from the O that has most of a lone hole, as are a form's distances to the chosen site and to other forms. The film's change leaves out any atom that is added or taken out, with its bonds.", "film's_making": "The film is modelled by 7 cubic, periodic and stoichiometric cells of 180 atoms, with no surface and no hydrogen of their own. A learned potential cooled each from a melt, at 30 K/ps from 1,900 to 700 K, at no pressure. Most compositions were cooled more slowly, but those like this one then tend to crystallise. 5 more of this film's cells were dropped for beginning to crystallise. r²SCAN relaxed the cells to zero pressure, though a cube keeps a shear stress of about 1 GPa, and aged them: it put a vacancy (neutral, and +2) or a proton at each O, or a hydride beside each metal atom, relaxed, undid that and relaxed again, and kept any form that was over 0.04 eV lower with no O–O or metal–metal bond. A wider search can still find lower ones. A sputtered or ALD film isn't made so, and its structure may differ.", "known_errors": "At 30 sites of ten such defects in three compositions, r²SCAN's search was repeated with up to twice the starts and other random shakes. Of their 55 forms, 51 kept their energy within 0.05 eV. The other four differed by 0.3 to 0.5 eV (20 to 35% of r²SCAN's mean gap), two each way, so a search can miss a lower form. The two that fell were among the five traps beside F or Cl, so the level (+1/−1) may well be too high, there by 0.15 eV. In cells four times as large, relaxed again in r²SCAN at the lower cutoff and with no new search, 55 formation energies moved by 0.13 eV, and 39 levels by 0.12 (root mean squares; both about 9% of that gap). Those of charged added O, of two holes and of two trapped electrons moved by up to 0.5. At the same structures, 16 r²SCAN levels differed in VASP by 0.04 eV, and 47 formation energies by 0.08 (root mean squares; 3 and 6% of that gap). From each method's conduction edge, 27 two-electron levels of added O, and of N, F or Cl in an O's place, lay on average 0.60 eV higher in r²SCAN than in the RPA with G₀W₀'s edge, and 0.42 higher in HSE06 (20 and 14% of G₀W₀'s gap). DD-PBE0's and HISS's differed from the RPA's by 2 and 4% of it (root mean squares).", "lab_check": "No energy or level of this defect in an amorphous film was compared with a measurement, so those and their trends with composition are unchecked. In crystals, the enthalpies of making ZnF₂ and GaF₃ from their metals' oxides and F₂, with O₂ given off, were compared with measured ones, at 298 K and with r²SCAN's harmonic modes. HSE06's were 2.5% off (0.05 eV for each F; a root mean square), within our bar of 0.2 eV, r²SCAN's and DD-PBE0's 3%, and HISS's 6%. In crystalline In₂O₃ and ZnO, r²SCAN's search found no form that traps further electrons. That agrees with measured films of In₂O₃ and (Mg,Zn)O, in which F is a shallow donor, though most of their F gives no carrier. HSE06's gap of amorphous InGaZnO₄ is 21% under measured ones, and DD-PBE0's and HISS's are 8 to 9% over.", "cell": {"atoms": "In72 O108", "side_Å": 13.44, "film's_density_g/cm³": 6.77}, "site": "cell 4, site 116 (In4), an O that was chosen at random, apart from its cell's others", "that_O_in_the_perfect_film": {"its_metals_(and_how_many_O_each_has)": "In at 2.15 Å (5 O), In at 2.17 Å (6 O), In at 2.20 Å (5 O), In at 2.33 Å (6 O)", "Bader_charge_e": -1.29, "electron's_potential_energy_over_the_mean_at_O_eV": -0.35, "atoms_within_3.5_Å_of_it_xyz": "O 0.00 0.00 0.00; In -0.29 -0.38 -2.09; In -1.74 0.38 1.24; In 2.00 -0.76 0.53; In 0.77 2.15 0.42; O 2.48 1.21 -0.12; O -2.78 1.26 -0.33; O -0.72 2.34 1.86; O 0.40 -3.06 -0.21; O 1.40 0.97 2.63; O -2.63 -1.63 0.71; O -0.24 2.93 -1.26; O 1.46 -2.00 2.24; O 0.83 0.94 -3.21"}, "cell's_gap_eV": {"r²SCAN": 0.99, "HSE06": 1.93, "DD-PBE0": 2.55, "HISS": 2.83, "HSE06, relaxed": 2.04}, "calculated_static_permittivity_in_the_correction": 15.9, "charges": [{"charge": "+1", "starting_structures": "25", "it_is": "a fluoride ion", "its_anions": [{"atom": "F", "its_metals_(and_how_many_O_each_has)": "In at 2.08 Å (4 O), In at 2.29 Å (6 O)", "Bader_charge_e": -0.79}], "from_the_chosen_site_Å": 1.39, "film's_change": {"furthest_move": "O by 1.84 Å", "move_over_0.5_Å": "22 O and 12 In", "bonds_broken": "18 In–O", "bonds_made": "20 In–O"}, "atoms_within_3.5_Å_xyz": "F 0.00 0.00 0.00; In -0.94 -0.64 -1.75; In 1.09 -1.07 1.71; In -0.02 2.04 1.76; O -0.54 0.16 2.64; O 1.92 1.16 1.66; O -1.02 2.83 0.11; O -0.29 -2.84 1.15; O 2.21 -2.13 0.32; O 0.40 -2.32 -2.08; O -2.47 0.64 -1.88; O 2.69 -0.18 -1.97", "its_own_atoms'_wavenumbers_cm⁻¹": [414, 209, 152], "formation_energy_eV": {"r²SCAN": -1.47, "HSE06": -1.35, "DD-PBE0": -1.06, "HISS": -0.96, "HSE06, relaxed": -1.36}, "of_which_the_images'_correction_in_r²SCAN_eV": 0.15, "to_add_for_a_free_energy_eV": {"against": "1 bar of F₂ and 0.2 bar of O₂"}}, {"charge": "−1", "starting_structures": "27, of which 27 shared their charge with a band, or had no bond to hold it", "no_form": "r²SCAN found none here, and the hybrids weren't tried."}], "levels_from_the_conduction_edge_eV": "None was found: in r²SCAN no form kept further electrons at the defect, so there it's probably a shallow donor.", "formation_energy_of_this_site's_bare_vacancy,_before_any_settling_elsewhere,_by_charge_eV": {"+2": {"r²SCAN": 2.98, "HSE06": 2.67, "DD-PBE0": 3.25, "HISS": 3.52}, "0": {"r²SCAN": 3.7, "HSE06": 3.17, "DD-PBE0": 3.2, "HISS": 3.34, "HSE06, relaxed": 3.15}}, "if_it_parts_into_that_vacancy_and_a_distant_ion": {"added_ions_compared_in_this_cell": 2, "formation_energy_of_the_lowest_at_−1_eV": {"r²SCAN": -2.67, "HSE06": -2.52, "DD-PBE0": -2.8, "HISS": -3.18, "HSE06, relaxed": -2.53}, "its_sum_with_the_neutral_vacancy's_eV": {"r²SCAN": 1.03, "HSE06": 0.65, "DD-PBE0": 0.39, "HISS": 0.16, "HSE06, relaxed": 0.62}, "level_(+1/−1)_with_that_sum,_from_the_conduction_edge_eV": {"r²SCAN": 1.25, "HSE06": 1.0, "DD-PBE0": 0.73, "HISS": 0.56, "HSE06, relaxed": 0.99}}, "notes": ["At charge +1, this is the form into which it settled while its hops were searched, 0.23 eV under the first search's lowest in r²SCAN. ", "At charge +1, it settled outside the places or the bonding that were searched, and the values are for where it went.", "At charge +1, the film doesn't go back once the defect is undone, but in r²SCAN stays 0.81 eV over where it began."], "note_on_the_runs": "A run of rough relaxations has up to four, with the time of all and the steps of the longest.", "run_times": ["rough r²SCAN relaxations of a search, in our DFT code, 23 runs (180 atoms): 86 to 1,168 s each on 4 vCPUs (AMD EPYC, Intel Xeon).", "relaxations with a learned potential, and not DFT (180 atoms): 6 s on one shared H100.", "r²SCAN relaxation and single point, in our DFT code, 3 runs (180 atoms): 212 to 231 s each on 8 vCPUs (AMD EPYC).", "single points in HSE06, DD-PBE0, HISS, with the search for lower states, in our DFT code, 2 runs (180 atoms): 42 to 49 s each on one H100.", "HSE06 relaxation and single point, in our DFT code, 2 runs (180 atoms): 27 to 33 s each on one H100.", "r²SCAN force constants by finite differences, in our DFT code, 3 runs (180 atoms): 213 to 293 s each on 8 vCPUs (AMD EPYC, Intel Xeon).", "the molecule F₂ in each method, with its modes, in our DFT code (2 atoms): 136 s on 8 vCPUs (AMD EPYC).", "the molecule O₂ in each method, in our DFT code (2 atoms): 53 s on one H200.", "rough r²SCAN relaxations of a search, in our DFT code (180 atoms): 16 s on one H200.", "r²SCAN relaxation and single point, in our DFT code (180 atoms): 17 s on one H200.", "single points in HSE06, DD-PBE0, HISS, with the search for lower states, in our DFT code (180 atoms): 40 s on one H200.", "HSE06 relaxation and single point, in our DFT code (180 atoms): 30 s on one H200.", "single points in r²SCAN, HSE06, DD-PBE0, HISS, with the search for lower states, in our DFT code (180 atoms): 139 s on one H200.", "single points in HSE06, with the search for lower states, in our DFT code (180 atoms): 42 s on one H200."]}